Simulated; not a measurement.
{"formula": "CuI", "space_group": "F-43m", "property": "the elastic constants, and the bulk, shear and Young's moduli", "method": {"name": "small strains, starting from the crystal as relaxed in revPBE+D3", "program": "our DFT code", "run_in": "revPBE+D3", "as_run": ["Our DFT code strained the relaxed crystal, in revPBE+D3."], "in_general": "The cell is strained slightly along each independent direction, its atoms are relaxed, and the elastic constants are read from the stresses, in the ground state's own method and magnetic order. The moduli are Hill's means for a dense polycrystal at 0 K. They say how a perfect crystal gives at first, and nothing of when it yields or breaks. Our DFT code, VASP or ABINIT gives the forces and stresses, and our own scripts fit the constants to them. Outside our DFT code they also relax the atoms, and they correct VASP's stress for its cutoff."}, "notes": ["Our DFT code strained the relaxed crystal, in revPBE+D3."], "structure": {"cell": {"a": 5.937}, "sites": [["Cu", "4a", 0, 0, 0], ["I", "4c", 0.25, 0.25, 0.25]], "relaxed_in": "revPBE+D3", "starting_structure": "a measured one from the Crystallography Open Database"}, "values": {"bulk_modulus_in_GPa": 48, "shear_modulus_in_GPa": 13, "Young's_modulus_in_GPa": 37}, "notes_on_the_results": {"notes": ["Elastic constants in GPa (atoms relaxed under strains of about 1%): C₁₁ = 58.2, C₁₂ = 43.5, C₄₄ = 20.2.", "A polycrystal, by Hill's mean: bulk modulus 48.4 GPa, shear modulus 13.5 GPa, Young's modulus 37.0 GPa, Poisson's ratio 0.37."]}, "run_times": {"this_calculation": ["Our DFT code, revPBE+D3 relaxation in a fixed cell for the elastic constants, 2 runs (2 atoms, 7×7×7 k-mesh, 3 steps): 6 s each on 4 vCPUs (Intel Xeon)."]}}